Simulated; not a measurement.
{"formula": "Na2UF8", "space_group": "I4/mmm", "property": "electric field gradients and quadrupole couplings", "method": {"name": "r²SCAN", "program": "dft", "known_error": "In our tests on 74 crystals, 83 quadrupole couplings of various elements lay typically 10% from the measured ones, and within 25% four times in five, though small ones can be far off."}, "notes": ["The gradients are for atoms at rest. Vzz is the tensor's principal value of largest size. A coupling is the size of eQVzz/h, for the isotope's tabulated quadrupole moment Q (Stone, IAEA, INDC(NDS)-0833, 2021). The gradients are calculated with harder PAW data than usual, which can change the gradients at elements other than U by about a tenth.", "Spin–orbit coupling is left out, which can move the gradients at and beside U. In our tests it moved some heavy elements' by next to nothing, and Bi's in Bi₂Se₃ by over half.", "The remaining notes are on the crystal's structure and ground state.", "In our tests against measurement, r²SCAN bound uranium's fluorides and chlorides too strongly, by 0.06 to 0.24 eV per atom, and most at its highest valences.", "Where empty 5f levels set the gap, that in r²SCAN can be far narrower than a hybrid functional's, and we haven't tested it against measurement.", "With spin–orbit coupling a gap in r²SCAN is usually too narrow, so it needn't be nearer the real one than the gap without."], "values": {"sites": {"Na": {"Vzz_1e21_V_per_m2": 0.05, "asymmetry": 0.0, "isotope": "23Na", "quadrupole_coupling_size_MHz": 0.127, "highest_NQR_line_MHz": 0.063}, "U": {"Vzz_1e21_V_per_m2": -7.97, "asymmetry": 0.0, "Vzz_axis": "along c"}, "F": {"Vzz_1e21_V_per_m2": 8.13, "asymmetry": 0.15}}}, "structure": {"cell": {"a": 5.497, "c": 10.466}, "sites": [["Na", "4d", 0, 0.5, 0.25], ["U", "2a", 0, 0, 0], ["F", "16m", 0.2215, 0.2215, 0.1182]], "relaxed_in": "r²SCAN", "starting_structure": "a calculated one from the Materials Project"}, "ground_state": {"method": "r²SCAN", "program": "dft", "energy_above_hull_meV_per_atom": 0, "magnetic_order": "none"}, "run_times": {"this_property": ["r²SCAN single point with electric field gradients (11 atoms, 245 k-points, 800 eV cutoff): 23 s on 4 vCPUs (AMD EPYC)."]}}